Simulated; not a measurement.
{"formula": "Ca2MgRh4P3", "space_group": "P-4m2", "property": "plasma frequency and Fermi velocity", "method": {"name": "r²SCAN", "program": "The DFT code and BoltzTraP2 26.3.1", "known_error": "In our tests on 28 metals, its plasma frequencies missed the measured ones by 13% in the median and were mostly too high, most of all in the magnets Fe and FeSn, at 1.7 and 2.6 times the measured."}, "notes": ["BoltzTraP2 interpolated the bands from 765 irreducible k-points. The sums over the Fermi surface are at 300 K, without spin–orbit coupling. The plasma frequency is Drude's, unscreened. All electrons are taken to have one mean free path λ, which isn't calculated. Correlations that make electrons heavier are left out."], "structure": {"cell": {"a": 4.009, "c": 10.209}, "sites": [["Ca", "2g", 0, 0.5, 0.2532], ["Mg", "1a", 0, 0, 0], ["Rh", "1c", 0.5, 0.5, 0.5], ["Rh", "1d", 0, 0, 0.5], ["Rh", "2g", 0, 0.5, 0.8499], ["P", "1b", 0.5, 0.5, 0], ["P", "2g", 0, 0.5, 0.6297]], "relaxed_in": "r²SCAN", "starting_structure": "a calculated one from the Alexandria database"}, "values": {"plasma_frequency_eV": 3.46, "rms_fermi_velocity_1e5_m_per_s": 4.72, "resistivity_times_mean_free_path_1e-16_ohm_m2": 21.1, "lowest_plasma_frequency_eV": 3.26, "highest_plasma_frequency_eV": 3.82, "resistivity_times_mean_free_path_along_best_axis_1e-16_ohm_m2": 18.1, "resistivity_times_mean_free_path_along_worst_axis_1e-16_ohm_m2": 22.9}, "ground_state": {"method": "r²SCAN", "program": "dft", "energy_above_hull_meV_per_atom": 52, "magnetic_order": "none"}, "notes_on_the_results": {"notes": ["The plasma frequency is 3.26 eV in the ab plane and 3.82 along c, with a root mean square of 3.46. On their own k-mesh, these sums have 0.34 states per eV and atom at the Fermi level.", "The resistivity times λ is 22.9 × 10⁻¹⁶ Ω m² in the ab plane and 18.1 along c, with a harmonic mean of 21.1."]}, "run_times": {"this_property": ["r²SCAN single point with band energies (10 atoms, 256 k-points, bands at 56 k-points): 24 s on 4 vCPUs (AMD EPYC).", "r²SCAN single point with band energies, 6 runs (10 atoms, 256 k-points): from 13 s (bands at 135 k-points) to 26 s (bands at 765 k-points) on 16 vCPUs (AMD EPYC), summing to 2.0 min.", "BoltzTraP2, band interpolation and Boltzmann transport, 4 runs (10 atoms, 7 bands): from 3 s (56 irreducible k-points) to 6 s (765 irreducible k-points) on 4 vCPUs (AMD EPYC), summing to 16 s.", "Together these used 34 vCPU-minutes."]}}